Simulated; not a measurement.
{"material": "amorphous Y₀.₉Si₀.₁O₁.₅₅ on monolayer MoS₂", "family": "amorphous insulators on monolayer channels", "design": {"channel": "MoS2", "host": "Y", "guest": "Si", "share": 0.1, "nitrogen": 0}, "what": "one periodic stack of amorphous Y₀.₉Si₀.₁O₁.₅₅ and monolayer MoS₂, with two interfaces", "formula": "Mo12Y38H8O69S24Si4", "method": "A stack is periodic, with one perfect trigonal prismatic sheet of 12 formula units between the two faces of a film of the insulator. The film was melted and quenched alone by the learned potential PET-MAD, with every mass set to 25 u, and four hydrogens on each face, which extra anions balance (two H₂O in an oxide). Restraints kept it within 21 Å, the anions apart, and each hydrogen on an anion near its face. That potential, with D3's dispersion, laid the sheet on the film and set the stack's height. Then r²SCAN+rVV10 relaxed its atoms for up to about eight steps at Γ, and r²SCAN at one other k-point lined up the sheet and the film's middle by the potentials at their atoms. The insulator's edges are medians over 6 cells of the glass alone, which PET-MAD quenched and r²SCAN relaxed. They are from PBE0 with 1/ε∞ of exact exchange, in one snapshot of PET-MAD's zero-point and 300 K vibrations. The sheet is cut from the 2H crystal, as r²SCAN+rVV10 relaxes that. Its edges are the free sheet's in HSE06, each moved as spin–orbit coupling moves r²SCAN's. The code is our DFT code, but for the crystal, the spin–orbit shifts and the glass's ε∞, which are VASP's.", "check_against_measurements": {"summary": "This method failed its check, against 20 barriers for holes by photoemission on MoS₂ and WS₂ of one or more layers. A change of insulator was 1.31 eV off (root mean square), where 0.5 was allowed and predicting no change gives 1.28. The values were 1.0 eV off, and the worst, one each of TiO₂ and ZnO, 2.5 eV. Three changes of channel on silica were 0.95 eV off, against 0.57. Six conduction edges by internal photoemission were from 0.4 eV too low to 1.4 eV too high. These figures are from before hydrogen was tethered to the anions in the melt. The channel's gap, which the barrier for electrons subtracts, is unchecked, as are the density, the permittivity and the bonds.", "properties": {}}, "caveats": ["The barriers rest on the dipoles of the film's faces, which the potential and the assumed amount of hydrogen set, and the standard errors leave that out. The potential feels no long-range field, and nothing keeps a film unpolarised. So a stack's barriers are for the film's middle, between faces whose own can differ by 2 eV. An insulator that is grown on a sheet may meet it quite differently, and its screening of the sheet's gap isn't included.", "A stack has a gap if r²SCAN gives it over 0.3 eV at its one k-point. The others are averaged in, and the mean is unsound if they are the majority.", "By our own rule, a cell is partly crystallised if its cations' strongest Bragg peak is over half a perfect crystal's. Glassy ones have 0.15 to 0.4 of it, and some lie between.", "The hybrid's gaps of these glasses can miss those of real films by about 2 eV either way. Silica's is 9.9 eV against a measured 8.9 (Afanas'ev and Stesmans, 2000).", "The quick quench leaves defects in some films, such as molecules of water, or silicon with under four anions."], "this_stack": {"electron_barrier_ev": 4.284, "hole_barrier_ev": -0.352, "r2scan_gap_at_one_k_point_ev": 0.659}, "mean_of_all_stacks": {"electron_barrier_ev": 3.695, "hole_barrier_ev": 0.24, "percent_with_a_gap": 100.0}, "partly_crystallised": false, "strongest_bragg_peak_of_the_cations": 0.483, "closest_pair_across_without_hydrogen": {"atoms": "S–O", "angstrom": 3.06}, "hydrogens_on_no_anion": 0, "oxygens_with_two_or_more_hydrogens": 1, "silicons_with_under_four_anions": 0, "quench_ps": 13.8, "structure_from_learned_potential": {"lattice_angstrom": [[11.0, 0.0, 0.0], [-5.5, 9.526, 0.0], [0.0, 0.0, 24.156]], "sites_fractional": [["Mo", 0.1675, 0.6677, 0.0642], ["S", 0.8344, 0.3329, 0.0007], ["S", 0.8348, 0.3353, 0.1298], ["Mo", 0.3359, 0.0031, 0.0641], ["S", 0.0017, 0.668, 0.9996], ["S", 0.0019, 0.669, 0.1282], ["Mo", 0.1692, 0.1676, 0.0645], ["S", 0.8356, 0.8353, 0.0002], ["S", 0.8366, 0.833, 0.129], ["Mo", 0.3357, 0.5007, 0.0639], ["S", 0.9995, 0.1658, 0.0019], ["S", 0.0022, 0.1675, 0.1294], ["Mo", 0.5027, 0.835, 0.0649], ["S", 0.1675, 0.5003, 0.0002], ["S", 0.1684, 0.5012, 0.1284], ["Mo", 0.5017, 0.3325, 0.0639], ["S", 0.1692, 0.0019, 0.9997], ["S", 0.1693, 0.002, 0.1284], ["Mo", 0.6702, 0.6677, 0.064], ["S", 0.3357, 0.334, 0.9994], ["S", 0.3363, 0.3349, 0.1282], ["Mo", 0.8336, 0.9994, 0.0656], ["S", 0.5028, 0.6687, 0.9999], ["S", 0.5043, 0.6675, 0.1277], ["Mo", 0.6677, 0.1673, 0.0654], ["S", 0.3359, 0.8352, 0.0003], ["S", 0.3337, 0.8358, 0.1283], ["Mo", 0.8359, 0.5009, 0.0644], ["S", 0.5034, 0.1673, 0.9998], ["S", 0.5009, 0.1676, 0.1291], ["Mo", 0.0026, 0.8351, 0.064], ["S", 0.6697, 0.5004, 0.0005], ["S", 0.6678, 0.4994, 0.1272], ["Mo", 0.0006, 0.3338, 0.0653], ["S", 0.6686, 0.0013, 0.001], ["S", 0.6676, 0.0008, 0.13], ["O", 0.3769, 0.2907, 0.3835], ["O", 0.6681, 0.7474, 0.7817], ["Y", 0.6466, 0.1326, 0.6664], ["Y", 0.7649, 0.6246, 0.8026], ["Y", 0.0216, 0.9417, 0.4113], ["O", 0.2843, 0.7799, 0.5577], ["O", 0.561, 0.8407, 0.6086], ["Y", 0.9448, 0.4572, 0.6959], ["Y", 0.655, 0.0651, 0.4339], ["O", 0.0599, 0.6075, 0.628], ["Y", 0.6385, 0.4676, 0.6795], ["O", 0.5161, 0.114, 0.7414], ["O", 0.3424, 0.4698, 0.7915], ["Y", 0.1658, 0.7564, 0.7919], ["Y", 0.4324, 0.3141, 0.8188], ["Y", 0.9219, 0.7974, 0.2766], ["O", 0.1158, 0.3135, 0.7158], ["O", 0.2446, 0.4554, 0.5103], ["O", 0.9277, 0.1219, 0.8124], ["O", 0.7653, 0.9077, 0.2603], ["Y", 0.1108, 0.3934, 0.7985], ["O", 0.5476, 0.1158, 0.3687], ["O", 0.7179, 0.1913, 0.2808], ["Y", 0.3836, 0.4642, 0.4395], ["Y", 0.5603, 0.4475, 0.3279], ["Y", 0.9887, 0.7958, 0.6632], ["Y", 0.2361, 0.4915, 0.3105], ["O", 0.4497, 0.7152, 0.7149], ["Y", 0.0217, 0.9893, 0.7915], ["O", 0.7624, 0.4473, 0.3514], ["Y", 0.3011, 0.7606, 0.6536], ["O", 0.4885, 0.6111, 0.3341], ["O", 0.14, 0.5739, 0.746], ["Si", 0.6907, 0.9572, 0.5694], ["O", 0.9991, 0.8165, 0.5709], ["O", 0.4647, 0.9686, 0.2748], ["O", 0.2884, 0.7179, 0.3299], ["O", 0.1052, 0.2263, 0.5898], ["O", 0.4716, 0.1475, 0.8463], ["O", 0.4255, 0.9498, 0.4596], ["O", 0.8718, 0.3043, 0.7706], ["O", 0.6615, 0.0677, 0.8185], ["Y", 0.1062, 0.4143, 0.5855], ["Y", 0.4102, 0.1443, 0.4328], ["Y", 0.8293, 0.5862, 0.4223], ["Y", 0.6818, 0.8201, 0.6913], ["O", 0.2124, 0.6072, 0.8508], ["O", 0.9931, 0.7889, 0.8211], ["O", 0.011, 0.3594, 0.291], ["O", 0.4241, 0.0087, 0.6385], ["Y", 0.7635, 0.7101, 0.5481], ["O", 0.1939, 0.4151, 0.3932], ["O", 0.1022, 0.2781, 0.8837], ["O", 0.3051, 0.5686, 0.6227], ["Y", 0.6453, 0.7519, 0.4242], ["O", 0.3123, 0.1026, 0.519], ["O", 0.4873, 0.2249, 0.2847], ["Y", 0.2729, 0.7774, 0.4129], ["Y", 0.5354, 0.8092, 0.2983], ["Y", 0.3161, 0.0972, 0.6938], ["O", 0.5572, 0.606, 0.513], ["O", 0.0629, 0.6989, 0.4465], ["O", 0.3134, 0.3484, 0.2726], ["O", 0.4164, 0.6887, 0.4426], ["O", 0.6093, 0.2119, 0.4883], ["O", 0.8422, 0.7941, 0.466], ["Y", 0.86, 0.434, 0.2791], ["Y", 0.3271, 0.4627, 0.6957], ["Y", 0.413, 0.6709, 0.5367], ["O", 0.238, 0.13, 0.777], ["O", 0.8643, 0.2063, 0.4047], ["O", 0.4114, 0.3305, 0.675], ["Si", 0.5554, 0.1276, 0.301], ["O", 0.5986, 0.5074, 0.8698], ["Y", 0.2346, 0.8011, 0.2566], ["O", 0.0279, 0.0605, 0.3353], ["O", 0.662, 0.909, 0.5049], ["O", 0.8111, 0.5458, 0.5238], ["O", 0.9716, 0.4126, 0.5181], ["O", 0.7238, 0.6767, 0.6428], ["O", 0.914, 0.9171, 0.7147], ["Si", 0.5074, 0.0564, 0.8049], ["O", 0.3448, 0.6651, 0.2359], ["O", 0.7612, 0.0535, 0.7204], ["O", 0.7015, 0.3403, 0.639], ["O", 0.6753, 0.0969, 0.5749], ["O", 0.9069, 0.2833, 0.6388], ["Y", 0.878, 0.1375, 0.322], ["Y", 0.4548, 0.7015, 0.8021], ["O", 0.6003, 0.4335, 0.7662], ["Y", 0.0501, 0.6653, 0.5358], ["O", 0.828, 0.9636, 0.5976], ["O", 0.2315, 0.9802, 0.3847], ["Y", 0.7624, 0.3347, 0.5495], ["O", 0.6734, 0.9276, 0.3686], ["O", 0.1287, 0.0307, 0.6458], ["Y", 0.4319, 0.0109, 0.5461], ["O", 0.7237, 0.5667, 0.2555], ["O", 0.8706, 0.7573, 0.3602], ["O", 0.398, 0.8843, 0.8075], ["O", 0.0599, 0.1116, 0.4701], ["O", 0.864, 0.5975, 0.7217], ["O", 0.6102, 0.5385, 0.4133], ["O", 0.1884, 0.8493, 0.7101], ["O", 0.1506, 0.9433, 0.259], ["Y", 0.9862, 0.1304, 0.6632], ["Y", 0.2491, 0.1295, 0.3111], ["Y", 0.0469, 0.3014, 0.4565], ["Y", 0.1113, 0.0554, 0.5516], ["O", 0.0138, 0.6557, 0.2664], ["Si", 0.8033, 0.1362, 0.7812], ["H", 0.7684, 0.933, 0.2219], ["H", 0.3619, 0.6374, 0.2004], ["H", 0.6845, 0.5548, 0.2189], ["H", 0.3264, 0.3506, 0.2332], ["H", 0.0113, 0.1966, 0.8722], ["H", 0.6096, 0.5135, 0.9094], ["H", 0.0992, 0.2894, 0.9232], ["H", 0.2143, 0.6115, 0.8906]]}, "structure_after_r2scan": {"lattice_angstrom": [[11.0, 0.0, 0.0], [-5.5, 9.526, 0.0], [0.0, 0.0, 24.156]], "sites_fractional": [["Mo", 0.1546, 0.6445, 0.0614], ["S", 0.8215, 0.3106, 0.9973], ["S", 0.8216, 0.3113, 0.1271], ["Mo", 0.3217, 0.9795, 0.0606], ["S", 0.9883, 0.644, 0.9965], ["S", 0.989, 0.6452, 0.1263], ["Mo", 0.1541, 0.1437, 0.0615], ["S", 0.8211, 0.811, 0.9969], ["S", 0.8227, 0.8101, 0.1265], ["Mo", 0.3216, 0.4779, 0.0616], ["S", 0.9855, 0.1428, 0.9978], ["S", 0.988, 0.1437, 0.1269], ["Mo", 0.488, 0.8113, 0.0619], ["S", 0.1542, 0.477, 0.9972], ["S", 0.1548, 0.4778, 0.1264], ["Mo", 0.4885, 0.3101, 0.0614], ["S", 0.1545, 0.9784, 0.9959], ["S", 0.1552, 0.9781, 0.1257], ["Mo", 0.6553, 0.6439, 0.0616], ["S", 0.3219, 0.3111, 0.997], ["S", 0.3215, 0.3104, 0.1259], ["Mo", 0.8203, 0.9767, 0.0623], ["S", 0.4885, 0.6448, 0.997], ["S", 0.4893, 0.6441, 0.126], ["Mo", 0.6544, 0.1445, 0.0621], ["S", 0.3218, 0.8113, 0.9966], ["S", 0.3203, 0.8138, 0.1256], ["Mo", 0.8226, 0.4778, 0.0618], ["S", 0.4897, 0.1451, 0.9963], ["S", 0.4872, 0.1442, 0.1266], ["Mo", 0.989, 0.8113, 0.061], ["S", 0.6563, 0.4772, 0.9975], ["S", 0.6546, 0.4763, 0.126], ["Mo", 0.9876, 0.3107, 0.0622], ["S", 0.6544, 0.9777, 0.9974], ["S", 0.6536, 0.9774, 0.1269], ["O", 0.3767, 0.3039, 0.3832], ["O", 0.6706, 0.7438, 0.7818], ["Y", 0.6542, 0.1352, 0.667], ["Y", 0.7714, 0.6278, 0.8067], ["Y", 0.0216, 0.9699, 0.4109], ["O", 0.2909, 0.7801, 0.5571], ["O", 0.5774, 0.848, 0.6091], ["Y", 0.9511, 0.4603, 0.6978], ["Y", 0.6516, 0.0753, 0.4323], ["O", 0.0652, 0.6114, 0.63], ["Y", 0.6503, 0.4727, 0.6844], ["O", 0.5211, 0.112, 0.7424], ["O", 0.3495, 0.473, 0.7905], ["Y", 0.1699, 0.7567, 0.793], ["Y", 0.4351, 0.3143, 0.8161], ["Y", 0.9246, 0.82, 0.2799], ["O", 0.1227, 0.3092, 0.72], ["O", 0.2451, 0.4655, 0.5113], ["O", 0.9332, 0.1241, 0.816], ["O", 0.7645, 0.9188, 0.2582], ["Y", 0.1178, 0.3937, 0.7999], ["O", 0.5493, 0.1339, 0.3675], ["O", 0.7192, 0.2109, 0.2791], ["Y", 0.3889, 0.4736, 0.4421], ["Y", 0.5647, 0.4624, 0.3297], ["Y", 0.996, 0.7986, 0.6654], ["Y", 0.2409, 0.5062, 0.31], ["O", 0.4548, 0.719, 0.7148], ["Y", 0.0301, 0.9924, 0.7934], ["O", 0.767, 0.4642, 0.354], ["Y", 0.306, 0.7638, 0.6551], ["O", 0.4851, 0.6165, 0.3275], ["O", 0.1485, 0.5742, 0.7471], ["Si", 0.7006, 0.9677, 0.5683], ["O", 0.0041, 0.8186, 0.5733], ["O", 0.4683, 0.9858, 0.2735], ["O", 0.3008, 0.7349, 0.3323], ["O", 0.1271, 0.238, 0.5965], ["O", 0.4748, 0.1491, 0.8475], ["O", 0.4183, 0.9495, 0.4549], ["O", 0.8801, 0.3077, 0.7734], ["O", 0.6669, 0.0717, 0.8212], ["Y", 0.107, 0.4138, 0.587], ["Y", 0.3979, 0.142, 0.4314], ["Y", 0.8372, 0.6043, 0.4247], ["Y", 0.6876, 0.8229, 0.694], ["O", 0.2171, 0.6061, 0.8528], ["O", 0.0001, 0.7932, 0.8246], ["O", 0.0125, 0.3735, 0.2921], ["O", 0.4299, 0.0107, 0.6373], ["Y", 0.7713, 0.717, 0.5519], ["O", 0.2037, 0.4593, 0.3962], ["O", 0.1401, 0.2643, 0.8788], ["O", 0.3075, 0.5703, 0.624], ["Y", 0.6586, 0.7698, 0.4282], ["O", 0.2989, 0.0898, 0.5169], ["O", 0.4875, 0.2418, 0.2831], ["Y", 0.2767, 0.749, 0.4192], ["Y", 0.5353, 0.821, 0.2999], ["Y", 0.3224, 0.0975, 0.6933], ["O", 0.5663, 0.6114, 0.516], ["O", 0.0647, 0.6814, 0.4481], ["O", 0.3008, 0.3565, 0.2681], ["O", 0.4344, 0.6959, 0.4467], ["O", 0.5995, 0.211, 0.4895], ["O", 0.8564, 0.8118, 0.4701], ["Y", 0.8662, 0.4534, 0.2826], ["Y", 0.3302, 0.4626, 0.6961], ["Y", 0.4211, 0.6721, 0.5422], ["O", 0.2441, 0.128, 0.7764], ["O", 0.8647, 0.2123, 0.4034], ["O", 0.4239, 0.3358, 0.6818], ["Si", 0.5563, 0.1451, 0.2997], ["O", 0.5894, 0.5134, 0.8709], ["Y", 0.2369, 0.82, 0.2633], ["O", 0.0231, 0.0723, 0.3313], ["O", 0.6659, 0.9231, 0.5035], ["O", 0.815, 0.5531, 0.5234], ["O", 0.9658, 0.4095, 0.5213], ["O", 0.7322, 0.6809, 0.6457], ["O", 0.9206, 0.921, 0.717], ["Si", 0.5114, 0.0574, 0.8064], ["O", 0.3348, 0.6792, 0.2343], ["O", 0.7669, 0.0563, 0.7233], ["O", 0.711, 0.3461, 0.6415], ["O", 0.6816, 0.1051, 0.5756], ["O", 0.9137, 0.2829, 0.6434], ["Y", 0.8755, 0.1509, 0.3198], ["Y", 0.4585, 0.7018, 0.802], ["O", 0.6193, 0.4313, 0.7714], ["Y", 0.0542, 0.6675, 0.5383], ["O", 0.8441, 0.977, 0.5925], ["O", 0.2201, 1.0, 0.3802], ["Y", 0.7565, 0.3398, 0.5494], ["O", 0.6727, 0.9358, 0.3688], ["O", 0.1338, 0.0309, 0.6466], ["Y", 0.4303, 0.0107, 0.5441], ["O", 0.7294, 0.585, 0.2565], ["O", 0.871, 0.7771, 0.3631], ["O", 0.4022, 0.8849, 0.81], ["O", 0.0681, 0.1383, 0.4712], ["O", 0.8751, 0.6044, 0.7258], ["O", 0.6138, 0.556, 0.4135], ["O", 0.1964, 0.8517, 0.712], ["O", 0.1519, 0.9616, 0.255], ["Y", 0.9936, 0.1326, 0.666], ["Y", 0.2482, 0.1464, 0.3088], ["Y", 0.0479, 0.3232, 0.4551], ["Y", 0.1046, 0.0582, 0.5525], ["O", 0.0158, 0.6753, 0.269], ["Si", 0.8092, 0.1395, 0.7841], ["H", 0.7649, 0.9443, 0.22], ["H", 0.3486, 0.6446, 0.1998], ["H", 0.6808, 0.5753, 0.2222], ["H", 0.3215, 0.3603, 0.2293], ["H", 0.0407, 0.1929, 0.8704], ["H", 0.5788, 0.5357, 0.9084], ["H", 0.149, 0.2806, 0.9182], ["H", 0.2215, 0.616, 0.8925]]}, "definitions": "The barrier for holes is the channel's valence edge less the insulator's, and that for electrons is the insulator's conduction edge less the channel's. By our own rule, the glass's valence edge passes over one filled level for every 20 anions, which in oxides usually puts it 0.2 to 0.7 eV under the highest, and with nitrogen can put it further. Its conduction edge passes over up to as many empty levels that are spread over fewer than ten atoms.", "run_times": ["r²SCAN and HSE06 on the channel in our DFT code, 2 runs (3 to 12 atoms): 8 to 30 s each on 16 vCPUs (AMD EPYC, Intel Xeon).", "melt, quench and vibrations of the glass with PET-MAD, 6 runs (102 atoms): 940 to 2,115 s each on 4 vCPUs (AMD EPYC, Intel Xeon).", "r²SCAN relaxation of the glass in our DFT code, 6 runs (102 atoms): 167 to 469 s each on 16 vCPUs (AMD EPYC, Intel Xeon).", "levels of the glass in our DFT code, once with HSE06 and twice with dielectric-dependent PBE0, 6 runs (102 atoms): 212 to 444 s each on 16 vCPUs (AMD EPYC, Intel Xeon).", "melt and quench of the film with PET-MAD, 16 runs (119 atoms): 603 to 2,166 s each on 4 vCPUs (AMD EPYC, Intel Xeon).", "relaxation of the sheet on the film with PET-MAD and D3, 16 runs (155 atoms): 311 to 675 s each on 4 vCPUs (AMD EPYC).", "r²SCAN+rVV10 relaxation of the stack in our DFT code, 16 runs (155 atoms): 56 to 250 s each on 16 vCPUs (AMD EPYC, Intel Xeon)."]}